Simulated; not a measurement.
{"formula": "CaCu3O4", "space_group": "Pm-3n", "property": "Raman spectrum", "method": {"name": "harmonic modes at Γ, from force constants by displacements in r²SCAN", "program": "The DFT code, with our own scripts for the modes and their symmetries", "known_error": "In our tests on 11 magnets with a gap, ten of them with a U, half of 62 measured Raman lines were met within 1.2%, and nine in ten within 3.8%."}, "notes": ["Only a few kinds of bond are examined in naming a mode's motion, so it may also stretch others.", "The magnetic order has less symmetry than the atoms, and the modes are averaged over its domains, so any splitting that it causes is left out.", "Scattering by magnons is left out.", "The remaining notes are on the crystal's structure and ground state.", "r²SCAN can choose the wrong magnetic order, or give one to a crystal that really has none."], "caution": "The crystal's structure or ground state is in some doubt; see the notes after the results.", "values": {"lines_allowed_by_symmetry": 4, "strongest_line_cm-1": null, "strongest_line_percent_of_area": null, "strongest_line_efficiency_1e-9_per_cm_per_sr": null, "total_efficiency_1e-9_per_cm_per_sr": null, "lines": [{"frequency_cm-1": 182, "symmetry": "Eg", "kinetic_energy_and_motion": "Cu 99%"}, {"frequency_cm-1": 192, "symmetry": "T2g", "kinetic_energy_and_motion": "Cu 70%, O 30%"}, {"frequency_cm-1": 404, "symmetry": "T2g", "kinetic_energy_and_motion": "O 70%, Cu 30%; stretches Cu–O"}, {"frequency_cm-1": 542, "symmetry": "Eg", "kinetic_energy_and_motion": "O 99%; stretches Cu–O"}], "optical_modes_by_where_symmetry_allows_them": {"Raman": "2Eg + 2T2g", "infrared": "4T1u", "neither Raman nor infrared": "2A2g + A2u + Eu + 3T1g + 3T2u"}}, "structure": {"cell": {"a": 5.544}, "sites": [["Ca", "2a", 0, 0, 0], ["Cu", "6c", 0.25, 0, 0.5], ["O", "8e", 0.25, 0.25, 0.25]], "relaxed_in": "r²SCAN", "starting_structure": "a calculated one from the Materials Project"}, "ground_state": {"method": "r²SCAN", "program": "dft", "energy_above_hull_meV_per_atom": 0, "magnetic_order": "antiferromagnetic"}, "notes_on_the_results": {"notes": ["The lines' areas aren't calculated. The DFT code gives a magnet's only in a GGA, and in PBEsol without a U this one has no gap, or almost none.", "A separate calculation of its harmonic spectrum, by frozen waves, found no imaginary mode at its own wavevectors.", "The remaining notes are on the crystal's structure and ground state.", "In its magnetic order, a distortion strains the crystal by up to 0.2% and shifts atoms by up to 0.03 Å, which is averaged out in the structure that is given.", "Without a U, the gap in r²SCAN of a compound with moments on an open d shell can be several times too narrow."]}, "run_times": {"this_property": ["r²SCAN finite-difference Γ-point phonons with their ground state (32 atoms, 128 k-points, spin-polarised): 14 min on 16 vCPUs (AMD EPYC).", "PBEsol single point (32 atoms, 24 k-points, spin-polarised): 15 s on 4 vCPUs (AMD EPYC).", "Together these used 3.7 vCPU-hours."]}}